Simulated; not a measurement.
{"formula": "CoIr", "space_group": "P-6m2", "property": "magnetic ground state among collinear orders", "method": {"name": "r²SCAN", "program": "dft", "known_error": "On metals of V to Ni other than oxides and halides in our tests, it told rightly whether a magnet has a net moment or is an antiferromagnet in 82 of 96, made strong magnets' net moments 14% too large on average, and gave moments to 13 of 22 that have no magnetic order. Its competing phases and elements may have used any of our builds. Put on one zero, their energies agreed within 0.13 meV per atom in nine of ten, but about one magnetic run in fifty ended in another state."}, "notes": ["The moments are spins alone, and a site's is that within a sphere whose radius is about 0.4 of its atom's shortest bond.", "The values with spin–orbit coupling rest on a further run, with no atom moved and the spins started along c. All the others leave it out.", "Moments that are too large can reverse the polarisation's sign, as they do in iron.", "r²SCAN puts the magnetic metals Cr, Fe and Co too low in energy beside many of their compounds, so one that has been made can seem unstable, most of all where that element is among its competing phases.", "In our tests r²SCAN made most magnetic metals' net moments too large, a few by over half. A weak moment can be several times too large, and even a large one may not be real."], "caution": "Some of these results are doubtful; see the notes after them.", "values": {"magnetic_order": "ferromagnetic", "kind_of_order_is_decided_in_this_method": true, "net_moment_μB_per_formula_unit": 2.6, "magnetisation_T": 1.17, "site_moments_μB": {"Co": 2.16, "Ir": 0.58}, "spin_polarisation_at_fermi_level_percent": -43, "with_spin_orbit": {"sizes_of_spin_moments_μB": {"Co": 2.13, "Ir": 0.52}, "net_spin_moment_μB_per_formula_unit": 2.51}, "without_it_on_the_same_k_points": {"sizes_of_spin_moments_μB": {"Co": 2.15, "Ir": 0.57}, "net_spin_moment_μB_per_formula_unit": 2.58}, "list_of_orders": [{"order": "parallel spins", "energy_meV_per_magnetic_atom": 0}, {"order": "spins opposed in none of the Co–Co pairs at 2.67 Å and half at 4.18 Å", "energy_meV_per_magnetic_atom": 27}, {"order": "spins opposed in none of the Co–Co pairs at 2.67 Å and all at 4.18 Å", "energy_meV_per_magnetic_atom": 47}, {"order": "spins opposed in 1/3 of the Co–Co pairs at 2.67 Å and none at 4.18 Å", "energy_meV_per_magnetic_atom": 114}]}, "structure": {"cell": {"a": 2.668, "c": 4.183}, "sites": [["Co", "1a", 0, 0, 0], ["Ir", "1d", "1/3", "2/3", 0.5]], "relaxed_in": "r²SCAN", "starting_structure": "a calculated one from the Materials Project"}, "ground_state": {"method": "r²SCAN", "program": "dft", "energy_above_hull_meV_per_atom": 11}, "notes_on_the_results": {"notes": ["By their coarse meshes of k-points, the list's energies can be several meV off.", "The polarisation is averaged over about 0.1 eV, and is negative since it favours the minority spin.", "This is the lowest state found from 11 collinear starts. The list's distances and energies, per Co, are from rougher runs with fewer k-points, on the structure relaxed from parallel spins. With the two compared states relaxed and with the full k-points, the best other state of short period (spins opposed in none of the pairs at 2.67 Å and all at 4.18 Å) lies 47 meV per Co higher. An order that turns over less often, as with two layers up and two down, or unevenly, as with one spin in four, lies closer to parallel spins, at +24 meV per Co with the full k-points, but isn't counted as the best other state. The list leaves out further states, from +139 up."]}}